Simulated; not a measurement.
{"formula": "Sn(SeO3)2", "space_group": "P2_1/c", "property": "relaxed structure and formation energy", "method": {"name": "r²SCAN", "program": "dft", "known_error": "On oxides and halides in our tests, it missed measured formation enthalpies by 0.07 eV per atom and volumes by 1% on average. Its competing phases and elements may have used any of our builds. Put on one zero, their energies agreed within 0.13 meV per atom in nine of ten, but about one magnetic run in fifty ended in another state."}, "notes": ["A learned potential took the relaxation's first steps, and DFT finished it. No distortion of lower symmetry was looked for, except any that an order of spins or orbitals brings, so the crystal may be unstable against one.", "The values with spin–orbit coupling rest on a further run, with no atom moved. All the others leave it out.", "The hull is built from a list of measured and predicted phases of these elements, in the same method. Most of those were relaxed by a learned potential and then loosely by DFT, which in a few left the potential's cell as it was.", "A label such as O1 counts that element's sites, in the structure's order.", "The gap in r²SCAN is typically 20 to 30% too narrow, by our tests."], "structure": {"cell": {"a": 4.811, "b": 8.594, "c": 7.036, "beta": 111.43}, "sites": [["Sn", "2a", 0, 0, 0], ["Se", "4e", 0.3616, 0.1509, 0.6883], ["O", "4e", 0.0827, 0.0646, 0.7433], ["O", "4e", 0.2782, 0.1567, 0.1984], ["O", "4e", 0.3493, 0.6538, 0.5794]], "relaxed_in": "r²SCAN", "before_relaxation": {"source": "a calculated one from the Materials Project", "space_group": "P2_1/c", "cell": {"a": 4.798, "b": 8.589, "c": 6.988, "beta": 110.78}, "sites": [["Sn", "2a", 0, 0, 0], ["Se", "4e", 0.3658, 0.1505, 0.6854], ["O", "4e", 0.0864, 0.0617, 0.7409], ["O", "4e", 0.2773, 0.1574, 0.1972], ["O", "4e", 0.3478, 0.6551, 0.581]]}}, "values": {"formation_energy_eV_per_atom": -1.136, "energy_above_hull_meV_per_atom": 0, "cohesive_energy_eV_per_atom": 3.95, "band_gap_eV": 4.0, "gap_is_direct": false, "least_direct_gap_eV": 4.29, "density_g_per_cm3": 4.57, "volume_Å3_per_atom": 15.04, "magnetic_order": "none", "formation_energy_with_spin_orbit_eV_per_atom": -1.131, "band_gap_with_spin_orbit_eV": 4.0, "least_direct_gap_with_spin_orbit_eV": 4.28, "dimensions_of_bonding": 3, "is_polar": false, "nearest_neighbours_Å": {"Se–O": 1.7, "Sn–O": 2.05}, "neighbours": {"Sn": "6 O (4 at 2.05 and 2 at 2.06 Å) [SnO₆ octahedron, angles 82 to 98°]", "Se": "3 O (1 at 1.70, 1 at 1.71 and 1 at 1.72 Å) [SeO₃ trigonal pyramid]", "O1": "1 Se at 1.70 Å and 1 Sn at 2.06 Å (Se–O–Sn 138°)", "O2": "1 Se at 1.71 Å and 1 Sn at 2.05 Å (Se–O–Sn 135°)", "O3": "1 Se at 1.72 Å and 1 Sn at 2.05 Å (Se–O–Sn 123°)"}, "lowest_mixture_of_other_formulas": [{"formula": "SeO2", "space_group": "P4_2/mbc", "share_of_atoms": 0.667, "formation_energy_eV_per_atom": -0.705, "structure_is_from": "the Materials Project"}, {"formula": "SnO2", "space_group": "P4_2/mnm", "share_of_atoms": 0.333, "formation_energy_eV_per_atom": -1.869, "structure_is_from": "the Materials Project"}], "energy_above_that_mixture_meV_per_atom": -43}, "measured": ["Measured: density 4.68 g/cm³ (β, monoclinic, single crystal, calculated from X-ray cell)."], "notes_on_the_results": {"notes": ["Through its 6 O, Sn shares corners with 6 Se. Through its 3 O, Se shares corners with 3 Sn.", "The formation energy is relative to grey Sn, trigonal Se and O₂ molecules.", "Another structure of this formula, one from the Materials Project in space group Pa-3, lies 3 meV per atom below the crystal, which counts as a tie, and its volume is about 3% larger.", "The relaxed crystal is itself among the listed phases, one from the Materials Project, and the Materials Project or the COD lists a sample in its space group.", "No moments survive from a start with parallel spins.", "The band gap is indirect, from Γ to a point near k = (0.34, 0, 0.29). The least direct gap lies at a point near k = (0.2, 0.03, −0.35). Here k is in the reciprocal axes of the conventional cell."]}, "run_times": {"relaxation_and_ground_state": ["r²SCAN single point, 2 runs (18 atoms): 7 s (24 k-points) and 15 s (40 k-points, spin-polarised) on 4 vCPUs (AMD EPYC).", "r²SCAN single point (18 atoms, 144 k-points): 12 s on 16 vCPUs (AMD EPYC).", "r²SCAN relaxation (18 atoms, 40 k-points, 6 steps): 10 s on 16 vCPUs (AMD EPYC).", "r²SCAN single point with band energies, 2 runs (18 atoms, 40 k-points): 9 s (bands at 33 k-points) and 13 s (bands at 101 k-points) on 16 vCPUs (AMD EPYC).", "r²SCAN single point with band energies (18 atoms, 40 k-points, bands at 17 k-points): 10 s on 4 vCPUs (AMD EPYC).", "r²SCAN+SOC single point with band energies (18 atoms, 24 k-points, bands at 15 k-points): 9 s on 16 vCPUs (AMD EPYC).", "Together these used 16 vCPU-minutes."]}}